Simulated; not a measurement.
{"formula": "TiCu4ZnAl2", "space_group": "I4_1/amd", "property": "electric field gradients and quadrupole couplings", "method": {"name": "r²SCAN", "program": "dft", "known_error": "In our tests on 74 crystals, 83 quadrupole couplings of various elements lay typically 10% from the measured ones, and within 25% four times in five, though small ones can be far off."}, "notes": ["The gradients are for atoms at rest. Vzz is the tensor's principal value of largest size. A coupling is the size of eQVzz/h, for the isotope's tabulated quadrupole moment Q (Stone, IAEA, INDC(NDS)-0833, 2021)."], "caution": "Some of these results are doubtful; see the notes after them.", "values": {"sites": {"Ti": {"Vzz_1e21_V_per_m2": 0.94, "asymmetry": 0.0, "isotope": "49Ti", "quadrupole_coupling_size_MHz": 5.64, "highest_NQR_line_MHz": 1.21}, "Cu": {"Vzz_1e21_V_per_m2": -1.62, "asymmetry": 0.37, "Vzz_axis": "at 89° to its shortest bond (to Zn)", "isotope": "63Cu", "quadrupole_coupling_size_MHz": 8.59, "highest_NQR_line_MHz": 4.39}, "Zn": {"Vzz_1e21_V_per_m2": 0.48, "asymmetry": 0.0, "isotope": "67Zn", "quadrupole_coupling_size_MHz": 1.41, "highest_NQR_line_MHz": 0.423}, "Al": {"Vzz_1e21_V_per_m2": -2.08, "asymmetry": 0.83, "isotope": "27Al", "quadrupole_coupling_size_MHz": 7.37, "highest_NQR_line_MHz": 2.01}}}, "structure": {"origin_choice": 2, "cell": {"a": 5.861, "c": 12.237}, "sites": [["Ti", "4a", 0, 0.75, 0.125], ["Cu", "16f", 0.2525, 0, 0], ["Zn", "4b", 0, 0.25, 0.375], ["Al", "8e", 0, 0.25, 0.1228]], "relaxed_in": "r²SCAN", "starting_structure": "a calculated one from the Open Quantum Materials Database"}, "ground_state": {"method": "r²SCAN", "program": "dft", "energy_above_hull_meV_per_atom": 65, "magnetic_order": "none"}, "notes_on_the_results": {"notes": ["By Löwdin's projections, Cu's d orbitals hold 9.72 electrons, and dxy + dx²−y² − (dxz + dyz)/2 − dz² is +0.02, with z along the axis of Vzz. These counts move charge from anions to cations, so they compare only between sites with like neighbours, and to about 0.03 electron. A positive imbalance makes Vzz more positive, but uneven p orbitals, which aren't counted, often outweigh it.", "At Ti, Zn and Al, a coarser mesh of k-points may change the gradient by up to a quarter, or by 0.04 × 10²¹ V/m² where it is small.", "Where the asymmetry is near 1, Vzz's sign and axis say little."]}, "run_times": {"this_property": ["r²SCAN single point with electric field gradients (16 atoms, 972 k-points): 30 s on 16 vCPUs (Intel Xeon).", "r²SCAN single point with electric field gradients (16 atoms, 400 k-points): 40 s on 4 vCPUs (Intel Xeon).", "r²SCAN single point (16 atoms, 400 k-points): 57 s on 4 vCPUs (Intel Xeon).", "Together these used 14 vCPU-minutes."]}}